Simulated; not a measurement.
{"formula": "SrFeNpO5", "space_group": "C2/c", "property": "band gap", "method": {"name": "HSE06, without phonons or spin–orbit coupling", "program": "dft", "known_error": "We have no test on such magnets, and in our tests on four magnetic dioxides of actinides HSE06 missed the measured gap by 0.3 eV on average."}, "notes": ["The least direct gap is taken within one spin.", "Spin–orbit coupling, which is left out, splits a partly filled f shell, and may change this gap markedly.", "The remaining notes are on the crystal's structure and ground state.", "A partly filled 5f shell has several states in r²SCAN, and a calculation can end in one that is up to 0.1 eV per atom above the lowest, with another gap and another ranking of the magnetic orders.", "The ground state's moments on neptunium are the spins alone, without the orbital moments that spin–orbit coupling brings. The real moments on neptunium, and their order, may be quite different, or they may vanish.", "r²SCAN puts the filled 5f levels of neptunium too high and the empty ones too low, so the real gap may be much wider than r²SCAN's, as it was by 1.5 to 2 eV in our tests of three dioxides.", "r²SCAN+U can choose the wrong magnetic order, or give one to a crystal that really has none."], "values": {"band_gap_eV": 1.38, "gap_type": "between opposite spins", "valence_top_at": "Γ", "conduction_bottom_at": "Γ", "least_direct_gap_eV": 2.05, "least_direct_gap_at": "Γ", "band_gap_with_spin_orbit_eV": null, "sizes_of_the_largest_moments_within_atomic_spheres_μB": {"Fe": 3.3, "Np": 1.09}}, "structure": {"cell": {"a": 6.766, "b": 9.785, "c": 7.976, "beta": 112.91}, "sites": [["Sr", "4e", 0, 0.3242, 0.25], ["Fe", "4e", 0, 0.6834, 0.25], ["Np", "4a", 0, 0, 0], ["O", "4e", 0, 0.0713, 0.25], ["O", "8f", 0.0843, 0.1995, 0.5895], ["O", "8f", 0.1862, 0.459, 0.9165]], "relaxed_in": "r²SCAN+U (U = 2.5 eV on Fe)", "starting_structure": "a calculated one from the Alexandria database"}, "ground_state": {"method": "r²SCAN+U", "program": "dft", "energy_above_hull_meV_per_atom": 101, "band_gap_eV": 0.73, "band_gap_with_spin_orbit_eV": 0.6, "magnetic_order": "ferromagnetic"}, "notes_on_the_results": {"notes": ["The valence top is in the minority spin, and the conduction bottom in the other.", "HSE06 with spin–orbit coupling isn't set up here for magnets. The change that the coupling makes in r²SCAN+U would leave a gap of 1.25 eV, but what it does to this partly filled shell there needn't hold in HSE06."]}, "run_times": {"this_property": ["HSE06 single point with band energies, 2 runs (16 atoms, 30 k-points, bands at 6 k-points, spin-polarised): 2.5 to 3.7 min each on 16 vCPUs (AMD EPYC).", "PBEsol+U single point, 2 runs (16 atoms, 12 k-points, spin-polarised): 13 to 21 s each on 4 vCPUs (Intel Xeon).", "PBEsol+U search for the lowest filling of the orbitals (16 atoms, 12 k-points, spin-polarised, light settings): 4.5 min on 4 vCPUs (Intel Xeon).", "Together these used 2.0 vCPU-hours."]}}